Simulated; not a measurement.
{"formula": "K2RuONI5", "space_group": "Pnma", "property": "a calculation that gave no result", "of": {"calculation": "a search for hops in a learned potential", "settings": {"ion": "I", "by": "interstitial"}}, "method": {"name": "a search for hops in a learned potential, for the crystal as relaxed in r²SCAN+rVV10", "program": "UPET 0.3.1, and the DFT code"}, "notes": ["The remaining notes are on the crystal's structure and ground state.", "The gap of a halide in r²SCAN+rVV10 is typically 25 to 35% too narrow, by our tests.", "With spin–orbit coupling a gap in r²SCAN+rVV10 is usually too narrow, so it needn't be nearer the real one than the gap without."], "caution": "The crystal's structure or ground state is in some doubt; see the notes after the results.", "structure": {"cell": {"a": 14.663, "b": 11.529, "c": 7.714}, "sites": [["K", "8d", 0.1415, 0.0006, 0.1537], ["Ru", "4c", 0.1081, 0.25, 0.6816], ["O", "4c", 0.4673, 0.25, 0.0757], ["N", "4c", 0.0195, 0.25, 0.535], ["I", "4c", 0.0017, 0.25, 0.9735], ["I", "4c", 0.2218, 0.25, 0.4001], ["I", "4c", 0.261, 0.25, 0.8877], ["I", "8d", 0.1104, 0.0129, 0.6879]], "relaxed_in": "r²SCAN+rVV10", "starting_structure": "a calculated one from the Materials Project"}, "ground_state": {"method": "r²SCAN+rVV10", "program": "dft", "energy_above_hull_meV_per_atom": 59, "magnetic_order": "none"}, "notes_on_the_results": {"notes": ["No barrier is given for interstitial I, since the search in the learned potential failed to reach the saddle of a hop that may decide the barrier, and a second search, in PET-OMat, gave no sound path either. So DFT had no sound path to calculate. The search ran in the learned potential PET-MAD, in a supercell of 80 atoms that repeats every 13.9 Å, with the crystal's lattice held. The interstitial and its saddles were then relaxed again in a cell of 320 atoms (21.3 Å), whose energies are given. The potential has no notion of charge. The interstitial can rest in several forms. Form A is at (0.45, 0.13, 0.36), with 1 O at 3.18 Å, 2 K at 3.48 Å, 1 N at 3.72 Å and 2 I at 2.93 Å. Form B, which is 0.12 eV higher, is at (0.00, 0.00, 0.50), with 2 N at 3.19 Å, 2 O at 3.34 Å, 2 K at 3.69 Å and 2 I at 2.91 Å. Form C, which is 0.15 eV higher, is a pair of I atoms 2.88 Å apart that share one I2 site. Form D, which is 0.13 eV higher, is at (0.34, 0.12, 0.02), with 1 O at 3.20 Å, 1 N at 3.40 Å, 2 K at 3.53 to 3.57 Å and 2 I at 2.91 Å. Form E, which is 0.18 eV higher, is a pair of I atoms 2.82 Å apart that share one I1 site. Form F, which is 0.20 eV higher, is at (0.10, 0.25, 0.19), with 1 N at 3.22 Å, 1 O at 3.27 Å, 2 K at 3.46 Å and 2 I at 2.91 Å. Form G, which is 0.23 eV higher, is at (0.11, 0.75, 0.18), with 1 N at 3.12 Å, 1 O at 3.37 Å, 2 K at 3.56 Å and 2 I at 2.90 Å. Form H, which is 0.27 eV higher, is a pair of I atoms 2.80 Å apart that share one I2 site. Energies are counted from the interstitial's lowest form. The interstitial's lowest hops are one from form E to form G, in which 2 atoms move, but not in step, by 1.63 and 1.15 Å, with its saddle at 0.32 eV; one from form F to form H, in which 2 atoms move together, by 2.11 and 1.43 Å, at 0.40 eV; one from form F to form G, in which 2 atoms move together, by 2.18 and 2.08 Å, at 0.46 eV; one from form E to form F, in which 2 atoms move together, by 1.78 and 1.35 Å, at 0.47 eV; one from form C to form H, in which the interstitial only turns in place, 2 atoms moving by 1.81 and 1.73 Å, at 0.59 eV. Of 41 candidate hops, 28 were followed to a saddle, and 6 of those proved to be several hops in a row. The search dropped 8 of the 41 beforehand, for lying over about 5 eV halfway or for sliding to another resting place. As the potential relaxes them, without DFT, the hops that it followed to a saddle cross the crystal along b at 0.65 eV, which is at best an upper limit. That figure doesn't count as a value. Halfway along, and roughly relaxed by the potential in the smaller cell, 2 hops whose saddles weren't reached lie at 0.51 eV and 0.54 eV. The search broke down there, so that is no result. The search was then repeated with PET-OMat as the potential. As the potential relaxes them, without DFT, the hops that it followed to a saddle cross the crystal along b at 0.73 eV, which is at best an upper limit. That figure doesn't count as a value. Halfway along, and roughly relaxed by the potential in the smaller cell, 2 hops whose saddles weren't reached lie at 0.39 eV and 0.51 eV. The search broke down there, so that is no result. Every barrier, place, length and energy here, but the perfect crystal's, comes from structures that the learned potential relaxed and DFT didn't. Fixed settings of the search for hops, unless a run says otherwise: BFGS relaxes the defect's forms to 0.015 eV/Å or for 150 steps, whichever comes first. Each hop is first relaxed halfway along, in up to 5 of the roomiest ways past the atoms in between. Only hops that may bear on a barrier, and a few more, get a band, by one of those ways. Another way gets one only if its middle lies below that band's top, so a lower way can be missed. A band starts with 5 to 9 images between its ends, and has springs of 1 eV/Å² and the improved tangent. FIRE moves it to 0.3 eV/Å or for 25 steps, and then, with its top image climbing and looser limits for the others, to 0.04 eV/Å or for 80 steps. A band that passes a resting place is split there. A top image that hasn't settled is then moved on its own, by BFGS. A hop is given up if its ends relax to other places, if over 0.12 eV/Å is left on its top image, or if an atom jumps over 2.2 Å between images. In a larger cell BFGS relaxes each form and saddle to 0.01 eV/Å or for 110 steps, with a saddle kept from moving along its unstable mode, or along its band if none is found. It counts as lost there if its fastest atom's distance to one of its 4 nearest neighbours changes by over 0.3 Å. Any band still running 120 minutes into the search is stopped, and so is any relaxation at 180 minutes. Fixed settings of the denser bands in PET-MAD: up to 12 hops that still have no saddle, and may decide the easiest path or the barrier that was asked for, get such bands from two starts, and keep the lower. Those have 7 to 35 images between their ends, whatever number the run has set, and springs of 5 eV/Å². FIRE moves them whole for up to 250 steps, and only then do their top images climb, by BFGS. They are given up 220 minutes into the search, and in this potential the search's other two limits on time are 180 minutes longer than usual. Within one search, any second potential only recalculates the energies, with no atom moved, and its figures aren't given here.", "The remaining notes are on the crystal's structure and ground state.", "The ground state's band edges weren't searched for again with spin–orbit coupling, so its gap with that may be too wide."]}, "run_times": {"this_calculation": ["The learned potential PET-MAD, relaxations and nudged elastic bands for an interstitial's hops, then single points of the smaller cell in PET-OMat (81 atoms, at least 28 paths, minima and saddles relaxed again with 321 atoms): 2.3 h on 16 vCPUs (Intel Xeon).", "The learned potential PET-OMat, relaxations and nudged elastic bands for an interstitial's hops, then single points of the smaller cell in PET-MAD (81 atoms, at least 37 paths, minima and saddles relaxed again with 321 atoms): 4.4 h on 16 vCPUs (Intel Xeon).", "Together these used 107 vCPU-hours."]}}